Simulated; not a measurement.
{"formula": "Fr2Al2As2O7", "space_group": "Imm2", "property": "electric field gradients and quadrupole couplings", "method": {"name": "r²SCAN", "program": "dft", "known_error": "In our tests on 74 crystals, 83 quadrupole couplings of various elements lay typically 10% from the measured ones, and within 25% four times in five, though small ones can be far off."}, "notes": ["The gradients are for atoms at rest. Vzz is the tensor's principal value of largest size. A coupling is the size of eQVzz/h, for the isotope's tabulated quadrupole moment Q (Stone, IAEA, INDC(NDS)-0833, 2021). A site's number counts its element's sites in the structure's order.", "We haven't compared a gradient at Fr1 and Fr2 with measurement, so the known error doesn't cover it.", "The values leave out spin–orbit coupling.", "The remaining notes are on the crystal's structure and ground state.", "Nearly all the compounds of Fr from which the hull is built are copies of like elements' compounds, so a missing competing phase is likelier than usual.", "The gap in r²SCAN is typically 20 to 30% too narrow, by our tests."], "structure": {"cell": {"a": 5.505, "b": 10.212, "c": 8.923}, "sites": [["Fr", "2a", 0, 0, 0], ["Fr", "2b", 0, 0.5, 0.1423], ["Al", "4d", 0, 0.161, 0.4071], ["As", "4d", 0, 0.301, 0.7262], ["O", "2a", 0, 0, 0.3496], ["O", "4d", 0, 0.1648, 0.6054], ["O", "8e", 0.2429, 0.251, 0.8428]], "relaxed_in": "r²SCAN", "starting_structure": "a guess, made by putting other elements into another crystal's structure, with its cell estimated from like compounds, by learned potentials and a fit to DFT's volumes"}, "values": {"sites": {"Fr1": {"Vzz_1e21_V_per_m2": 20.6, "asymmetry": 0.35}, "Fr2": {"Vzz_1e21_V_per_m2": 32.1, "asymmetry": 0.43}, "Al": {"Vzz_1e21_V_per_m2": -1.06, "asymmetry": 0.1, "isotope": "27Al", "quadrupole_coupling_size_MHz": 3.77, "highest_NQR_line_MHz": 1.13}, "As": {"Vzz_1e21_V_per_m2": -24.5, "asymmetry": 0.06, "Vzz_axis": "at 59° to its shortest bond (to O)", "isotope": "75As", "quadrupole_coupling_size_MHz": 184, "highest_NQR_line_MHz": 92.2}, "O1": {"Vzz_1e21_V_per_m2": 3.57, "asymmetry": 0.06, "isotope": "17O", "quadrupole_coupling_size_MHz": 2.21, "highest_NQR_line_MHz": 0.662}, "O2": {"Vzz_1e21_V_per_m2": 9.4, "asymmetry": 0.21, "isotope": "17O", "quadrupole_coupling_size_MHz": 5.82, "highest_NQR_line_MHz": 1.73}, "O3": {"Vzz_1e21_V_per_m2": 9.57, "asymmetry": 0.17, "isotope": "17O", "quadrupole_coupling_size_MHz": 5.92, "highest_NQR_line_MHz": 1.77}}}, "ground_state": {"method": "r²SCAN", "program": "dft", "energy_above_hull_meV_per_atom": 0, "magnetic_order": "none"}, "notes_on_the_results": {"notes": ["Among the atoms of As, Vzz lies along 2 different directions.", "By Löwdin's projections, As's p orbital along the axis of Vzz holds 1.03 electrons, and the two across it 0.60 each on average. These counts move charge from anions to cations, so they compare only between sites with like neighbours, and to about 0.03 electron. In our tests such counts followed large changes of a gradient, but not always those of about 10%."]}, "run_times": {"this_property": ["r²SCAN single point with electric field gradients (13 atoms, 192 k-points): 30 s on 4 vCPUs (Intel Xeon).", "r²SCAN single point (13 atoms, 192 k-points): 43 s on 4 vCPUs (Intel Xeon).", "Together these used 4.9 vCPU-minutes."]}}